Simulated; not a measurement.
{"formula": "SrRhSn4", "space_group": "Cmcm", "property": "electric field gradients and quadrupole couplings", "method": {"name": "r²SCAN", "program": "dft", "known_error": "In our tests on 74 crystals, 83 quadrupole couplings of various elements lay typically 10% from the measured ones, and within 25% four times in five, though small ones can be far off."}, "notes": ["The gradients are for atoms at rest. Vzz is the tensor's principal value of largest size. A coupling is the size of eQVzz/h, for the isotope's tabulated quadrupole moment Q (Stone, IAEA, INDC(NDS)-0833, 2021). A site's number counts its element's sites in the structure's order.", "Spin–orbit coupling is left out, which can move the gradients at and beside Sn. In our tests it moved some heavy elements' by next to nothing, and Bi's in Bi₂Se₃ by over half."], "caution": "Some of these results are doubtful; see the notes after them.", "values": {"sites": {"Sr": {"Vzz_1e21_V_per_m2": 2.09, "asymmetry": 0.48, "Vzz_axis": "along c", "isotope": "87Sr", "quadrupole_coupling_size_MHz": 15.4, "highest_NQR_line_MHz": 2.52}, "Rh": {"Vzz_1e21_V_per_m2": 2.54, "asymmetry": 0.09}, "Sn1": {"Vzz_1e21_V_per_m2": 9.15, "asymmetry": 0.17}, "Sn2": {"Vzz_1e21_V_per_m2": -20.2, "asymmetry": 0.22}, "Sn3": {"Vzz_1e21_V_per_m2": 13.1, "asymmetry": 0.0}}}, "structure": {"cell": {"a": 4.544, "b": 17.831, "c": 7.402}, "sites": [["Sr", "4c", 0, 0.3803, 0.25], ["Rh", "4c", 0, 0.7127, 0.25], ["Sn", "4a", 0, 0, 0], ["Sn", "4c", 0, 0.5668, 0.25], ["Sn", "8f", 0, 0.1904, 0.0407]], "relaxed_in": "r²SCAN", "starting_structure": "a calculated one from the Alexandria database"}, "ground_state": {"method": "r²SCAN", "program": "dft", "energy_above_hull_meV_per_atom": 35, "magnetic_order": "none"}, "notes_on_the_results": {"notes": ["At Rh, Sn1, Sn2 and Sn3, a coarser mesh of k-points may change the gradient by up to a quarter, or by 0.04 × 10²¹ V/m² where it is small."]}, "run_times": {"this_property": ["r²SCAN single point with electric field gradients, 2 runs (12 atoms): 13 s (360 k-points) and 19 s (756 k-points) on 16 vCPUs (AMD EPYC)."]}}